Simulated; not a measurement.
{"material": "monolayer MoSi₂N₄ on Tl(0001)", "family": "contacts to monolayer semiconductors", "design": {"channel": "MoSi2N4", "contact": "Tl", "face": null}, "system": "monolayer MoSi₂N₄ on Tl(0001)", "channel": "MoSi₂N₄", "contact": "Tl", "contact_structure": "hcp", "contact_face": "(0001)", "method": "One unstrained sheet on a slab of the contact, relaxed in r²SCAN+rVV10 by our DFT code, with 0.1 eV of Gaussian smearing, from a structure that the learned potential PET-MAD had chosen and relaxed. The free sheet's HSE06 band edges, with spin–orbit shifts from r²SCAN in VASP, are placed by the electrostatic potential at the sheet's innermost atoms. The values are the cells' weighted mean.", "check_against_measurements": {"summary": "Against published spectra of 18 monolayers on clean conductors (such as those of Bruix et al.), hole barriers were 0.20 eV off (root mean square, and 0.64 at worst), and the change from one channel to another 0.13 eV off, while three monolayer transistors' electron barriers (Xing et al. and Liu et al.) were 0.16 to 0.63 eV under the calculated ones. The change from one contact to another is much less sure: in those spectra it was 0.23 eV off, no better than predicting no change (0.20), and in devices, mostly of thicker flakes that were calculated as one sheet, it was 0.34 eV off against 0.42, a gain that rests on one laboratory's series, with only 5 of 14 large calculated changes measured at half their size or more. One more measured contact gave no result, as its relaxation didn't settle. A later comparison, with one spectrum each of MoSSe, WSSe, PtTe₂, phosphorene, arsenene and PbI₂ (such as that of Sakano et al.), was worse: their hole barriers were 0.38 eV off (0.73 for phosphorene), and a change of channel 0.41 eV, against 0.73 for predicting none. Beyond those, only the dichalcogenides of Mo and W, PtSe₂, InSe and GaSe were compared. The other properties, the metallic compounds and most of the other contacts weren't.", "properties": {"electron barrier": {"bar": "missed, with an error of 0.23 eV in a change of contact in spectra, against 0.20 for predicting no change, though it met the bar in devices and, over all the spectra, for a change of channel", "least_change_taken_as_resolved": "0.45 eV"}, "hole barrier": {"bar": "missed, with an error of 0.23 eV in a change of contact in spectra, against 0.20 for predicting no change, though it met the bar in devices and, over all the spectra, for a change of channel", "least_change_taken_as_resolved": "0.45 eV"}}, "failed": {"a barrier's change between two contacts, against spectra": "an error in a change of 0.23 eV, against a bar of 0.40 and 0.20 for predicting no change, though it beat that against devices"}}, "limits": "This is an ideal, clean and static contact to an undoped sheet, unlike a metal that is evaporated straight onto one. The free sheet's edges are moved rigidly, which leaves out the contact's screening of the gap and the mixing of their states. Barriers read from transistors can be far lower. Only pure Fe, Co and Ni have spin, and no charge density wave is looked for, though a contact's free top layer can relax into one. The sheet can shift one thin slab's work function by up to about 0.3 eV.", "definitions": "The electron barrier is the sheet's conduction edge less the Fermi level, and the hole barrier the Fermi level less its valence edge. The spacing is between the two facing planes of atoms. The work of separation parts the two without letting either relax.", "free_sheet": {"structure": "MoSi₂N₄ type (α₁)", "lattice_A": [2.889, 2.889], "ionisation_energy_eV": 5.873, "electron_affinity_eV": 3.496}, "values": {"electron_barrier_eV": 0.06, "hole_barrier_eV": 2.317, "work_function_of_slab_underside_eV": 3.593, "vacuum_level_change_on_adding_sheet_eV": -0.05, "rigid_work_of_separation_J_per_m2": 0.329, "spacing_between_outer_planes_A": 3.412}, "cells": [{"contact_thickness": "4 planes", "contact_strains": [-0.0101, -0.0101], "area_A2": 93.98, "weight": 0.5, "values": {"electron_barrier_eV": 0.056, "hole_barrier_eV": 2.321, "work_function_of_slab_underside_eV": 3.542, "vacuum_level_change_on_adding_sheet_eV": -0.006, "rigid_work_of_separation_J_per_m2": 0.332, "spacing_between_outer_planes_A": 3.41}, "largest_force_eV_per_A": 0.019, "structure_from_learned_potential": {"cell_A": [[-2.889, 10.009, 0.0], [-7.223, -7.507, 0.0], [0.0, 0.0, 32.634]], "symbols": ["Mo", "N", "Si", "N", "N", "Si", "N", "Mo", "N", "Si", "N", "N", "Si", "N", "Mo", "N", "Si", "N", "N", "Si", "N", "Mo", "N", "Si", "N", "N", "Si", "N", "Mo", "N", "Si", "N", "N", "Si", "N", "Mo", "N", "Si", "N", "N", "Si", "N", "Mo", "N", "Si", "N", "N", "Si", "N", "Mo", "N", "Si", "N", "N", "Si", "N", "Mo", "N", "Si", "N", "N", "Si", "N", "Mo", "N", "Si", "N", "N", "Si", "N", "Mo", "N", "Si", "N", "N", "Si", "N", "Mo", "N", "Si", "N", "N", "Si", "N", "Mo", "N", "Si", "N", "N", "Si", "N", "Tl", "Tl", "Tl", "Tl", "Tl", "Tl", "Tl", "Tl", "Tl", "Tl", "Tl", "Tl", "Tl", "Tl", "Tl", "Tl", "Tl", "Tl", "Tl", "Tl", "Tl", "Tl", "Tl", "Tl", "Tl", "Tl", "Tl", "Tl", "Tl", "Tl", "Tl", "Tl", "Tl", "Tl", "Tl", "Tl"], "positions_A": [[-14.719, -3.718, 22.134], [-14.72, -2.049, 23.394], [-14.72, -2.05, 25.13], [-13.274, -2.883, 25.633], [-14.719, -2.048, 20.87], [-14.717, -2.048, 19.152], [-13.274, -2.883, 18.629], [-16.164, -1.216, 22.134], [-16.165, 0.454, 23.394], [-16.165, 0.452, 25.13], [-14.719, -0.381, 25.634], [-16.166, 0.454, 20.87], [-16.162, 0.452, 19.152], [-14.718, -0.38, 18.635], [-17.609, 1.286, 22.133], [-17.61, 2.956, 23.392], [-17.609, 2.955, 25.128], [-16.164, 2.121, 25.633], [-17.61, 2.955, 20.866], [-17.605, 2.954, 19.148], [-16.161, 2.12, 18.628], [-13.275, -1.215, 22.134], [-13.275, 0.454, 23.393], [-13.275, 0.452, 25.129], [-11.83, -0.381, 25.632], [-13.275, 0.456, 20.869], [-13.275, 0.454, 19.152], [-11.83, -0.379, 18.625], [-14.72, 1.286, 22.134], [-14.72, 2.956, 23.393], [-14.72, 2.955, 25.129], [-13.275, 2.121, 25.633], [-14.72, 2.956, 20.868], [-14.718, 2.955, 19.15], [-13.273, 2.123, 18.627], [-16.164, 3.789, 22.132], [-16.165, 5.458, 23.392], [-16.164, 5.457, 25.128], [-14.719, 4.623, 25.633], [-16.165, 5.458, 20.866], [-16.161, 5.458, 19.148], [-14.717, 4.623, 18.628], [-11.83, 1.287, 22.133], [-11.831, 2.956, 23.392], [-11.831, 2.954, 25.128], [-10.386, 2.121, 25.632], [-11.829, 2.956, 20.866], [-11.829, 2.958, 19.149], [-10.383, 2.123, 18.624], [-13.275, 3.788, 22.132], [-13.276, 5.458, 23.392], [-13.275, 5.457, 25.128], [-11.83, 4.623, 25.633], [-13.275, 5.459, 20.866], [-13.273, 5.458, 19.147], [-11.828, 4.626, 18.627], [-14.719, 6.291, 22.132], [-14.72, 7.96, 23.393], [-14.72, 7.959, 25.128], [-13.275, 7.125, 25.633], [-14.72, 7.962, 20.867], [-14.72, 7.96, 19.149], [-13.275, 7.126, 18.626], [-8.94, 1.286, 22.133], [-8.942, 2.955, 23.393], [-8.941, 2.954, 25.128], [-7.496, 2.121, 25.632], [-8.941, 2.955, 20.867], [-8.937, 2.957, 19.151], [-7.494, 2.121, 18.624], [-10.385, 3.788, 22.133], [-10.387, 5.458, 23.394], [-10.386, 5.457, 25.129], [-8.941, 4.623, 25.633], [-10.385, 5.458, 20.869], [-10.382, 5.458, 19.151], [-8.938, 4.624, 18.631], [-11.83, 6.291, 22.133], [-11.832, 7.96, 23.393], [-11.831, 7.959, 25.128], [-10.386, 7.126, 25.633], [-11.832, 7.961, 20.867], [-11.828, 7.958, 19.149], [-10.384, 7.126, 18.63], [-13.275, 8.793, 22.133], [-13.276, 10.462, 23.392], [-13.275, 10.461, 25.127], [-11.83, 9.628, 25.632], [-13.275, 10.463, 20.865], [-13.274, 10.462, 19.147], [-11.829, 9.627, 18.623], [-1.921, 6.686, 15.483], [-4.34, 4.16, 15.466], [-1.0, 3.337, 15.419], [-6.785, 1.702, 15.446], [-3.398, 0.81, 15.463], [-0.054, -0.021, 15.49], [-5.792, -1.643, 15.391], [-5.294, 7.46, 15.443], [-7.76, 5.003, 15.394], [-7.705, -2.224, 12.563], [-2.889, 2.78, 12.563], [-6.742, -5.56, 12.563], [-5.297, 0.278, 12.563], [-1.926, -0.556, 12.563], [-8.668, 1.112, 12.563], [-4.334, -3.058, 12.563], [-3.852, 6.116, 12.563], [-6.26, 3.614, 12.563], [-1.926, 6.672, 9.821], [-4.334, 4.17, 9.821], [-0.963, 3.336, 9.821], [-6.742, 1.668, 9.821], [-3.371, 0.834, 9.821], [0.0, 0.0, 9.821], [-5.779, -1.668, 9.821], [-5.297, 7.507, 9.821], [-7.705, 5.004, 9.821], [-7.705, -2.224, 7.0], [-2.889, 2.78, 7.0], [-6.742, -5.56, 7.0], [-5.297, 0.278, 7.0], [-1.926, -0.556, 7.0], [-8.668, 1.112, 7.0], [-4.334, -3.058, 7.0], [-3.852, 6.116, 7.0], [-6.26, 3.614, 7.0]]}, "structure_after_dft": {"cell_A": [[-2.889, 10.009, 0.0], [-7.223, -7.507, 0.0], [0.0, 0.0, 32.634]], "symbols": ["Mo", "N", "Si", "N", "N", "Si", "N", "Mo", "N", "Si", "N", "N", "Si", "N", "Mo", "N", "Si", "N", "N", "Si", "N", "Mo", "N", "Si", "N", "N", "Si", "N", "Mo", "N", "Si", "N", "N", "Si", "N", "Mo", "N", "Si", "N", "N", "Si", "N", "Mo", "N", "Si", "N", "N", "Si", "N", "Mo", "N", "Si", "N", "N", "Si", "N", "Mo", "N", "Si", "N", "N", "Si", "N", "Mo", "N", "Si", "N", "N", "Si", "N", "Mo", "N", "Si", "N", "N", "Si", "N", "Mo", "N", "Si", "N", "N", "Si", "N", "Mo", "N", "Si", "N", "N", "Si", "N", "Tl", "Tl", "Tl", "Tl", "Tl", "Tl", "Tl", "Tl", "Tl", "Tl", "Tl", "Tl", "Tl", "Tl", "Tl", "Tl", "Tl", "Tl", "Tl", "Tl", "Tl", "Tl", "Tl", "Tl", "Tl", "Tl", "Tl", "Tl", "Tl", "Tl", "Tl", "Tl", "Tl", "Tl", "Tl", "Tl"], "positions_A": [[-14.723, -3.723, 22.13], [-14.724, -2.055, 23.373], [-14.724, -2.056, 25.108], [-13.28, -2.89, 25.603], [-14.722, -2.054, 20.885], [-14.722, -2.053, 19.154], [-13.277, -2.888, 18.654], [-16.168, -1.22, 22.129], [-16.168, 0.447, 23.373], [-16.169, 0.447, 25.108], [-14.724, -0.388, 25.603], [-16.168, 0.448, 20.885], [-16.167, 0.448, 19.154], [-14.722, -0.385, 18.654], [-17.612, 1.282, 22.13], [-17.613, 2.949, 23.373], [-17.613, 2.949, 25.108], [-16.169, 2.115, 25.604], [-17.612, 2.951, 20.886], [-17.611, 2.951, 19.156], [-16.167, 2.117, 18.654], [-13.278, -1.22, 22.13], [-13.279, 0.447, 23.373], [-13.28, 0.447, 25.108], [-11.835, -0.387, 25.604], [-13.278, 0.449, 20.885], [-13.278, 0.449, 19.154], [-11.833, -0.385, 18.655], [-14.723, 1.282, 22.13], [-14.723, 2.949, 23.373], [-14.724, 2.949, 25.108], [-13.28, 2.115, 25.604], [-14.723, 2.951, 20.885], [-14.723, 2.951, 19.154], [-13.278, 2.117, 18.654], [-16.168, 3.784, 22.13], [-16.168, 5.452, 23.373], [-16.169, 5.451, 25.108], [-14.724, 4.617, 25.603], [-16.167, 5.452, 20.885], [-16.166, 5.453, 19.155], [-14.722, 4.619, 18.653], [-11.834, 1.282, 22.13], [-11.834, 2.949, 23.373], [-11.835, 2.949, 25.108], [-10.39, 2.115, 25.604], [-11.833, 2.95, 20.885], [-11.834, 2.951, 19.155], [-10.388, 2.116, 18.654], [-13.278, 3.784, 22.13], [-13.278, 5.452, 23.373], [-13.279, 5.451, 25.108], [-11.835, 4.617, 25.603], [-13.278, 5.452, 20.885], [-13.278, 5.453, 19.154], [-11.833, 4.618, 18.654], [-14.723, 6.286, 22.13], [-14.723, 7.954, 23.373], [-14.724, 7.953, 25.108], [-13.28, 7.119, 25.604], [-14.722, 7.955, 20.885], [-14.722, 7.955, 19.155], [-13.277, 7.121, 18.654], [-8.944, 1.282, 22.13], [-8.945, 2.95, 23.373], [-8.946, 2.949, 25.108], [-7.501, 2.115, 25.604], [-8.944, 2.95, 20.885], [-8.943, 2.951, 19.155], [-7.499, 2.117, 18.655], [-10.389, 3.784, 22.13], [-10.389, 5.452, 23.373], [-10.39, 5.451, 25.108], [-8.946, 4.617, 25.603], [-10.389, 5.452, 20.885], [-10.388, 5.452, 19.154], [-8.944, 4.618, 18.654], [-11.834, 6.286, 22.13], [-11.834, 7.954, 23.373], [-11.835, 7.953, 25.108], [-10.39, 7.119, 25.603], [-11.834, 7.955, 20.885], [-11.833, 7.954, 19.154], [-10.388, 7.121, 18.653], [-13.278, 8.788, 22.13], [-13.279, 10.456, 23.373], [-13.28, 10.456, 25.108], [-11.835, 9.621, 25.604], [-13.278, 10.457, 20.886], [-13.278, 10.457, 19.156], [-11.833, 9.623, 18.655], [-1.951, 6.674, 15.237], [-4.364, 4.17, 15.244], [-0.993, 3.34, 15.248], [-6.766, 1.665, 15.242], [-3.386, 0.832, 15.241], [-0.02, -0.005, 15.237], [-5.798, -1.665, 15.249], [-5.313, 7.505, 15.245], [-7.739, 5.003, 15.256], [-7.705, -2.224, 12.528], [-2.889, 2.78, 12.528], [-6.742, -5.56, 12.528], [-5.297, 0.278, 12.528], [-1.926, -0.556, 12.528], [-8.668, 1.112, 12.528], [-4.334, -3.058, 12.528], [-3.852, 6.116, 12.528], [-6.26, 3.614, 12.528], [-1.926, 6.672, 9.912], [-4.334, 4.17, 9.912], [-0.963, 3.336, 9.912], [-6.742, 1.668, 9.912], [-3.371, 0.834, 9.912], [0.0, 0.0, 9.912], [-5.779, -1.668, 9.912], [-5.297, 7.507, 9.912], [-7.705, 5.004, 9.912], [-7.705, -2.224, 7.204], [-2.889, 2.78, 7.204], [-6.742, -5.56, 7.204], [-5.297, 0.278, 7.204], [-1.926, -0.556, 7.204], [-8.668, 1.112, 7.204], [-4.334, -3.058, 7.204], [-3.852, 6.116, 7.204], [-6.26, 3.614, 7.204]]}}, {"contact_thickness": "5 planes", "contact_strains": [-0.0101, -0.0101], "area_A2": 93.98, "weight": 0.5, "values": {"electron_barrier_eV": 0.064, "hole_barrier_eV": 2.313, "work_function_of_slab_underside_eV": 3.643, "vacuum_level_change_on_adding_sheet_eV": -0.094, "rigid_work_of_separation_J_per_m2": 0.326, "spacing_between_outer_planes_A": 3.413}, "largest_force_eV_per_A": 0.01, "structure_from_learned_potential": {"cell_A": [[-2.889, 10.009, 0.0], [-7.223, -7.507, 0.0], [0.0, 0.0, 35.511]], "symbols": ["Mo", "N", "Si", "N", "N", "Si", "N", "Mo", "N", "Si", "N", "N", "Si", "N", "Mo", "N", "Si", "N", "N", "Si", "N", "Mo", "N", "Si", "N", "N", "Si", "N", "Mo", "N", "Si", "N", "N", "Si", "N", "Mo", "N", "Si", "N", "N", "Si", "N", "Mo", "N", "Si", "N", "N", "Si", "N", "Mo", "N", "Si", "N", "N", "Si", "N", "Mo", "N", "Si", "N", "N", "Si", "N", "Mo", "N", "Si", "N", "N", "Si", "N", "Mo", "N", "Si", "N", "N", "Si", "N", "Mo", "N", "Si", "N", "N", "Si", "N", "Mo", "N", "Si", "N", "N", "Si", "N", "Tl", "Tl", "Tl", "Tl", "Tl", "Tl", "Tl", "Tl", "Tl", "Tl", "Tl", "Tl", "Tl", "Tl", "Tl", "Tl", "Tl", "Tl", "Tl", "Tl", "Tl", "Tl", "Tl", "Tl", "Tl", "Tl", "Tl", "Tl", "Tl", "Tl", "Tl", "Tl", "Tl", "Tl", "Tl", "Tl", "Tl", "Tl", "Tl", "Tl", "Tl", "Tl", "Tl", "Tl", "Tl"], "positions_A": [[-14.723, -3.717, 25.012], [-14.724, -2.048, 26.272], [-14.724, -2.049, 28.007], [-13.279, -2.882, 28.511], [-14.723, -2.047, 23.748], [-14.721, -2.047, 22.03], [-13.277, -2.882, 21.508], [-16.168, -1.214, 25.012], [-16.169, 0.455, 26.272], [-16.169, 0.454, 28.007], [-14.724, -0.38, 28.511], [-16.17, 0.455, 23.748], [-16.166, 0.454, 22.03], [-14.722, -0.379, 21.513], [-17.613, 1.287, 25.011], [-17.614, 2.957, 26.27], [-17.613, 2.956, 28.006], [-16.168, 2.122, 28.511], [-17.614, 2.957, 23.744], [-17.609, 2.956, 22.026], [-16.165, 2.122, 21.508], [-13.279, -1.214, 25.012], [-13.279, 0.455, 26.271], [-13.279, 0.454, 28.006], [-11.834, -0.38, 28.51], [-13.279, 0.456, 23.747], [-13.279, 0.456, 22.03], [-11.834, -0.378, 21.504], [-14.724, 1.288, 25.012], [-14.724, 2.957, 26.271], [-14.724, 2.956, 28.006], [-13.279, 2.122, 28.511], [-14.724, 2.957, 23.746], [-14.722, 2.957, 22.029], [-13.277, 2.124, 21.506], [-16.168, 3.79, 25.011], [-16.169, 5.459, 26.27], [-16.168, 5.458, 28.006], [-14.724, 4.624, 28.511], [-16.169, 5.459, 23.745], [-16.165, 5.459, 22.026], [-14.721, 4.624, 21.508], [-11.834, 1.288, 25.011], [-11.835, 2.957, 26.27], [-11.835, 2.956, 28.006], [-10.39, 2.122, 28.51], [-11.834, 2.958, 23.745], [-11.834, 2.959, 22.027], [-10.387, 2.124, 21.502], [-13.279, 3.79, 25.011], [-13.28, 5.459, 26.271], [-13.28, 5.458, 28.006], [-11.834, 4.624, 28.511], [-13.279, 5.46, 23.745], [-13.277, 5.459, 22.026], [-11.832, 4.627, 21.506], [-14.723, 6.292, 25.01], [-14.724, 7.961, 26.27], [-14.724, 7.96, 28.006], [-13.279, 7.126, 28.51], [-14.724, 7.963, 23.745], [-14.724, 7.961, 22.028], [-13.279, 7.128, 21.505], [-8.944, 1.288, 25.011], [-8.946, 2.956, 26.27], [-8.946, 2.956, 28.006], [-7.5, 2.122, 28.51], [-8.945, 2.956, 23.745], [-8.942, 2.959, 22.028], [-7.498, 2.122, 21.503], [-10.389, 3.79, 25.012], [-10.391, 5.459, 26.271], [-10.39, 5.458, 28.007], [-8.945, 4.624, 28.511], [-10.389, 5.459, 23.747], [-10.387, 5.46, 22.03], [-8.942, 4.626, 21.509], [-11.834, 6.292, 25.011], [-11.836, 7.961, 26.27], [-11.835, 7.96, 28.006], [-10.39, 7.127, 28.511], [-11.836, 7.962, 23.745], [-11.832, 7.959, 22.028], [-10.388, 7.127, 21.509], [-13.279, 8.794, 25.011], [-13.28, 10.463, 26.27], [-13.279, 10.462, 28.005], [-11.834, 9.629, 28.51], [-13.279, 10.464, 23.744], [-13.278, 10.463, 22.026], [-11.832, 9.629, 21.502], [-1.916, 6.693, 18.36], [-4.338, 4.157, 18.349], [-1.006, 3.34, 18.296], [-6.792, 1.717, 18.327], [-3.407, 0.805, 18.344], [-0.07, -0.02, 18.368], [-5.794, -1.636, 18.266], [-5.297, 7.446, 18.321], [-7.773, 5.007, 18.268], [-7.705, -2.224, 15.435], [-2.889, 2.78, 15.435], [-6.742, -5.56, 15.435], [-5.297, 0.278, 15.435], [-1.926, -0.556, 15.435], [-8.668, 1.112, 15.435], [-4.334, -3.058, 15.435], [-3.852, 6.116, 15.435], [-6.26, 3.614, 15.435], [-1.926, 6.672, 12.642], [-4.334, 4.17, 12.642], [-0.963, 3.336, 12.642], [-6.742, 1.668, 12.642], [-3.371, 0.834, 12.642], [0.0, 0.0, 12.642], [-5.779, -1.668, 12.642], [-5.297, 7.507, 12.642], [-7.705, 5.004, 12.642], [-7.705, -2.224, 9.843], [-2.889, 2.78, 9.843], [-6.742, -5.56, 9.843], [-5.297, 0.278, 9.843], [-1.926, -0.556, 9.843], [-8.668, 1.112, 9.843], [-4.334, -3.058, 9.843], [-3.852, 6.116, 9.843], [-6.26, 3.614, 9.843], [-1.926, 6.672, 7.0], [-4.334, 4.17, 7.0], [-0.963, 3.336, 7.0], [-6.742, 1.668, 7.0], [-3.371, 0.834, 7.0], [0.0, 0.0, 7.0], [-5.779, -1.668, 7.0], [-5.297, 7.507, 7.0], [-7.705, 5.004, 7.0]]}, "structure_after_dft": {"cell_A": [[-2.889, 10.009, 0.0], [-7.223, -7.507, 0.0], [0.0, 0.0, 35.511]], "symbols": ["Mo", "N", "Si", "N", "N", "Si", "N", "Mo", "N", "Si", "N", "N", "Si", "N", "Mo", "N", "Si", "N", "N", "Si", "N", "Mo", "N", "Si", "N", "N", "Si", "N", "Mo", "N", "Si", "N", "N", "Si", "N", "Mo", "N", "Si", "N", "N", "Si", "N", "Mo", "N", "Si", "N", "N", "Si", "N", "Mo", "N", "Si", "N", "N", "Si", "N", "Mo", "N", "Si", "N", "N", "Si", "N", "Mo", "N", "Si", "N", "N", "Si", "N", "Mo", "N", "Si", "N", "N", "Si", "N", "Mo", "N", "Si", "N", "N", "Si", "N", "Mo", "N", "Si", "N", "N", "Si", "N", "Tl", "Tl", "Tl", "Tl", "Tl", "Tl", "Tl", "Tl", "Tl", "Tl", "Tl", "Tl", "Tl", "Tl", "Tl", "Tl", "Tl", "Tl", "Tl", "Tl", "Tl", "Tl", "Tl", "Tl", "Tl", "Tl", "Tl", "Tl", "Tl", "Tl", "Tl", "Tl", "Tl", "Tl", "Tl", "Tl", "Tl", "Tl", "Tl", "Tl", "Tl", "Tl", "Tl", "Tl", "Tl"], "positions_A": [[-14.725, -3.719, 25.013], [-14.725, -2.05, 26.257], [-14.725, -2.05, 27.992], [-13.28, -2.885, 28.488], [-14.725, -2.05, 23.769], [-14.724, -2.05, 22.038], [-13.28, -2.884, 21.537], [-16.17, -1.216, 25.013], [-16.17, 0.452, 26.257], [-16.17, 0.452, 27.992], [-14.725, -0.382, 28.488], [-16.17, 0.452, 23.768], [-16.17, 0.451, 22.038], [-14.725, -0.382, 21.538], [-17.614, 1.286, 25.013], [-17.614, 2.954, 26.257], [-17.614, 2.954, 27.991], [-16.17, 2.12, 28.488], [-17.614, 2.954, 23.768], [-17.614, 2.953, 22.038], [-16.17, 2.119, 21.537], [-13.28, -1.216, 25.013], [-13.28, 0.452, 26.257], [-13.28, 0.452, 27.992], [-11.836, -0.382, 28.488], [-13.28, 0.452, 23.768], [-13.281, 0.452, 22.038], [-11.836, -0.382, 21.537], [-14.725, 1.286, 25.013], [-14.725, 2.954, 26.257], [-14.725, 2.954, 27.991], [-13.28, 2.12, 28.488], [-14.725, 2.954, 23.768], [-14.725, 2.954, 22.037], [-13.28, 2.12, 21.537], [-16.17, 3.788, 25.013], [-16.169, 5.456, 26.257], [-16.17, 5.456, 27.991], [-14.725, 4.622, 28.488], [-16.17, 5.456, 23.768], [-16.169, 5.456, 22.037], [-14.725, 4.622, 21.536], [-11.836, 1.286, 25.013], [-11.836, 2.954, 26.257], [-11.836, 2.954, 27.991], [-10.391, 2.12, 28.488], [-11.835, 2.954, 23.768], [-11.836, 2.954, 22.037], [-10.39, 2.12, 21.537], [-13.28, 3.788, 25.013], [-13.28, 5.456, 26.256], [-13.28, 5.456, 27.991], [-11.836, 4.622, 28.488], [-13.28, 5.456, 23.768], [-13.28, 5.456, 22.037], [-11.835, 4.622, 21.537], [-14.725, 6.29, 25.013], [-14.725, 7.958, 26.257], [-14.725, 7.958, 27.991], [-13.28, 7.124, 28.488], [-14.725, 7.958, 23.768], [-14.725, 7.958, 22.037], [-13.28, 7.124, 21.536], [-8.946, 1.286, 25.013], [-8.946, 2.954, 26.257], [-8.946, 2.954, 27.992], [-7.502, 2.12, 28.488], [-8.946, 2.954, 23.768], [-8.945, 2.954, 22.038], [-7.501, 2.12, 21.537], [-10.391, 3.788, 25.013], [-10.391, 5.456, 26.257], [-10.391, 5.456, 27.992], [-8.946, 4.622, 28.488], [-10.391, 5.456, 23.768], [-10.39, 5.456, 22.038], [-8.946, 4.622, 21.538], [-11.836, 6.29, 25.013], [-11.836, 7.958, 26.257], [-11.836, 7.958, 27.991], [-10.391, 7.124, 28.488], [-11.836, 7.958, 23.768], [-11.836, 7.957, 22.037], [-10.391, 7.124, 21.537], [-13.28, 8.792, 25.013], [-13.28, 10.461, 26.257], [-13.28, 10.46, 27.991], [-11.836, 9.626, 28.488], [-13.28, 10.46, 23.768], [-13.28, 10.46, 22.038], [-11.836, 9.626, 21.537], [-1.924, 6.684, 18.121], [-4.337, 4.167, 18.125], [-0.974, 3.347, 18.124], [-6.754, 1.677, 18.126], [-3.374, 0.829, 18.125], [-0.018, -0.004, 18.12], [-5.776, -1.659, 18.124], [-5.293, 7.49, 18.124], [-7.725, 5.001, 18.124], [-7.705, -2.224, 15.364], [-2.889, 2.78, 15.364], [-6.742, -5.56, 15.364], [-5.297, 0.278, 15.364], [-1.926, -0.556, 15.364], [-8.668, 1.112, 15.364], [-4.334, -3.058, 15.364], [-3.852, 6.116, 15.364], [-6.26, 3.614, 15.364], [-1.926, 6.672, 12.654], [-4.334, 4.17, 12.654], [-0.963, 3.336, 12.654], [-6.742, 1.668, 12.654], [-3.371, 0.834, 12.654], [0.0, 0.0, 12.654], [-5.779, -1.668, 12.654], [-5.297, 7.507, 12.654], [-7.705, 5.004, 12.654], [-7.705, -2.224, 9.945], [-2.889, 2.78, 9.945], [-6.742, -5.56, 9.945], [-5.297, 0.278, 9.945], [-1.926, -0.556, 9.945], [-8.668, 1.112, 9.945], [-4.334, -3.058, 9.945], [-3.852, 6.116, 9.945], [-6.26, 3.614, 9.945], [-1.926, 6.672, 7.186], [-4.334, 4.17, 7.186], [-0.963, 3.336, 7.186], [-6.742, 1.668, 7.186], [-3.371, 0.834, 7.186], [0.0, 0.0, 7.186], [-5.779, -1.668, 7.186], [-5.297, 7.507, 7.186], [-7.705, 5.004, 7.186]]}}], "notes_on_the_results": {"notes": ["in the slab's own method the sheet's conduction edge lies at −0.01 eV from the Fermi level, so with 0.1 eV of smearing electrons enter that band and hold the Fermi level there; the electron barrier uses HSE06's edge with its spin–orbit shift, which lies at +0.07 eV from that one"]}, "run_times": ["starting structure from the learned potential PET-MAD, 2 runs (127 to 136 atoms): 80 to 86 s each on 16 vCPUs (AMD EPYC).", "r²SCAN+rVV10 relaxation in our DFT code, 2 runs (127 to 136 atoms): 584 to 755 s each on 60 vCPUs (AMD EPYC).", "r²SCAN+rVV10 single point in our DFT code, 2 runs (127 to 136 atoms): 162 to 186 s each on 60 vCPUs (AMD EPYC).", "r²SCAN+rVV10 single points on the whole and its two parts in our DFT code, 2 runs (127 to 136 atoms): 204 to 294 s each on 60 vCPUs (AMD EPYC)."]}